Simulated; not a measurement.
{"formula": "BaRuGe3", "space_group": "I4mm", "property": "plasma frequency and Fermi velocity", "method": {"name": "r²SCAN", "program": "The DFT code and BoltzTraP2 26.3.1", "known_error": "In our tests on 28 metals, its plasma frequencies missed the measured ones by 13% in the median and were mostly too high, most of all in the magnets Fe and FeSn, at 1.7 and 2.6 times the measured."}, "notes": ["BoltzTraP2 interpolated the bands from 180 irreducible k-points. The sums over the Fermi surface are at 300 K, without spin–orbit coupling. The plasma frequency is Drude's, unscreened. All electrons are taken to have one mean free path λ, which isn't calculated. Correlations that make electrons heavier are left out."], "values": {"plasma_frequency_eV": 3.36, "rms_fermi_velocity_1e5_m_per_s": 4.19, "resistivity_times_mean_free_path_1e-16_ohm_m2": 20.4, "lowest_plasma_frequency_eV": 3.35, "highest_plasma_frequency_eV": 3.37, "resistivity_times_mean_free_path_along_best_axis_1e-16_ohm_m2": 19.4, "resistivity_times_mean_free_path_along_worst_axis_1e-16_ohm_m2": 23.0}, "structure": {"cell": {"a": 4.573, "c": 10.253}, "sites": [["Ba", "2a", 0, 0, 0], ["Ru", "2a", 0, 0, 0.3478], ["Ge", "2a", 0, 0, 0.5842], ["Ge", "4b", 0, 0.5, 0.2489]], "relaxed_in": "r²SCAN", "starting_structure": "a calculated one from the Alexandria database"}, "ground_state": {"method": "r²SCAN", "program": "dft", "energy_above_hull_meV_per_atom": 120, "magnetic_order": "none"}, "notes_on_the_results": {"notes": ["The plasma frequency is 3.35 eV in the ab plane and 3.37 along c, with a root mean square of 3.36. On their own k-mesh, these sums have 0.53 states per eV and atom at the Fermi level.", "The resistivity times λ is 19.4 × 10⁻¹⁶ Ω m² in the ab plane and 23.0 along c, with a harmonic mean of 20.4."]}, "run_times": {"this_property": ["r²SCAN single point with band energies, 3 runs (5 atoms, 400 k-points): from 18 s (bands at 84 k-points) to 46 s (bands at 180 k-points) on 4 vCPUs (Intel Xeon), summing to 1.8 min.", "BoltzTraP2, band interpolation and Boltzmann transport, 2 runs (5 atoms, 4 bands): 5 s (84 irreducible k-points) and 5 s (180 irreducible k-points) on 4 vCPUs (Intel Xeon).", "Together these used 7.9 vCPU-minutes."]}}